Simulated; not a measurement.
{"formula": "Sr4Hf3SnO12", "space_group": "P-1", "property": "point defect", "of": {"defect": "interstitial H"}, "method": {"name": "r²SCAN supercell at one k-point, searched from several starting structures in PBEsol, corrected for its size, and set against HSE06's band edges", "program": "VASP 6.6.1, with our DFT code for the band edges and the permittivity, and pydefect 0.10.1 for the correction", "known_error": "Hydrogen's levels were 0.07 eV from measured ones on average in eight semiconductors, though in wide gaps it came out deep where a shallow state is also seen; formation energies were 0.5 eV off for Schottky and Frenkel pairs, nearly all in halides, and a like calculation of neutral oxygen vacancies was 0.8 eV off."}, "notes": ["Charges from +1 to −1 were calculated, in a supercell of 80 atoms whose images lie 11.5 Å apart. There, at one mean-value k-point, away from Γ, VASP relaxed eleven defect structures with PBEsol, and then, with r²SCAN, the best at each charge that the defect held. A relaxation stops, often at its first step in the second functional, once it is predicted to gain under 4 meV more in the first or 8 meV in the second, and that gain is counted. One that runs out of steps may have up to 50 meV left. The size correction (after Kumagai and Oba) uses a static permittivity of 23 to 28 by axis.", "Only its likeliest places were calculated, so a lower one may have been missed. Only the nearest neighbours are listed, so longer bonds may be left out. HSE06 often makes so wide a gap too narrow, by a few tenths of an eV or, in the widest, by over 2 eV, so levels may lie further from one edge or both than is given, and one just inside the true gap may be missed. The edges' error also passes into the formation energies of charged states, and of those with a shallow or localised carrier.", "The remaining notes are on the crystal's structure and ground state.", "The gap in r²SCAN is typically 20 to 30% too narrow, by our tests."], "caution": "Some of these results are doubtful; see the notes after them.", "structure": {"cell": {"a": 5.757, "b": 5.779, "c": 8.146, "alpha": 90.03, "beta": 90.02, "gamma": 90.03}, "sites": [["Sr", "2i", 0.0061, 0.5249, 0.2511], ["Sr", "2i", 0.4955, 0.0256, 0.2514], ["Hf", "1a", 0, 0, 0], ["Hf", "1b", 0, 0, 0.5], ["Hf", "1e", 0.5, 0.5, 0], ["Sn", "1h", 0.5, 0.5, 0.5], ["O", "2i", 0.0668, 0.0145, 0.7498], ["O", "2i", 0.215, 0.285, 0.035], ["O", "2i", 0.2227, 0.2787, 0.4638], ["O", "2i", 0.2792, 0.7775, 0.4647], ["O", "2i", 0.2851, 0.7848, 0.0346], ["O", "2i", 0.4323, 0.5134, 0.749]], "relaxed_in": "r²SCAN", "starting_structure": "a guess, made by putting other elements into another crystal's structure, and relaxing or resizing it with learned potentials"}, "values": {"host_band_gap_eV": 5.93, "stable_charges": [1, -1], "transition_levels": [{"charges": "+1/-1", "above_valence_band_eV": 4.16, "below_conduction_band_eV": 1.76}], "formation_energy_with_fermi_level_at_valence_band_top_eV": {"+1": -1.69, "-1": 6.63}, "formation_energy_with_fermi_level_in_mid_gap_eV": 1.27, "growth_for_these_energies": {"favours_the_defect": "most", "chemical_potentials_from_elements_at_0_K_eV": {"H": -0.71}, "in_equilibrium_with": ["H₂ gas at 1000 K and 1 bar"]}}, "ground_state": {"method": "r²SCAN", "program": "our DFT code", "energy_above_hull_meV_per_atom": 0, "magnetic_order": "none"}, "notes_on_the_results": {"notes": ["Aligned by the mean electrostatic potential, HSE06's valence-band top lies 0.75 eV below r²SCAN's, and its conduction-band bottom 0.25 eV above r²SCAN's, whose gap is 4.93 eV with the supercell's settings. These values leave out spin–orbit coupling, which hardly changes the ground state's gap. Unless it is said below, a deep level stays put while those edges move, so its depth changes by that edge's shift.", "The level (+1/−1) takes more than one electron at once (negative U), and there the charge 0 lies 0.59 eV higher with its electron self-trapped (and its self-interaction taken out).", "At a charge of +1, it has 1 O at 0.99 Å. At a charge of −1, it has 2 Hf at 2.12 to 2.15 Å, 3 O at 2.17 to 2.31 Å and 2 Sr at 2.32 to 2.44 Å, and one O atom has moved 0.7 Å away from it.", "These further numbers aren't settled. The distortion that traps the electron costs 1.58 eV, so that its light would peak at 3.17 eV.", "With the Fermi level at the valence-band top, the formation energy is 3.06 eV at a charge of 0. By these runs that charge is never stable.", "H₂ is taken as no richer than at 1000 K and 1 bar, and all else is at 0 K. Steam and hydrogen's other gaseous compounds are counted only as solids at 0 K, so in a crystal that hydrogen reduces easily the true formation energy is higher. With the Fermi level less than 1.69 eV above the valence-band top its energy is below zero, so it would form until it had pushed the Fermi level back."]}, "run_times": {"this_property": ["Our DFT code, r²SCAN single point (20 atoms, 36 k-points): 15 s on 4 vCPUs (Intel Xeon).", "Our DFT code, HSE06 single point with band energies (20 atoms, 24 k-points, bands at 2 k-points): 1.9 min on 16 vCPUs (AMD EPYC).", "Our DFT code, r²SCAN single point with band energies (20 atoms, 64 k-points, bands at 4 k-points): 11 s on 16 vCPUs (AMD EPYC).", "Our DFT code, r²SCAN DFPT Γ-point phonons, permittivity and Born charges with their ground state (20 atoms, 36 k-points, further k-points of its own for the field's response): 65 s on 16 vCPUs (AMD EPYC).", "pydefect, finite-size charge corrections, 16 runs: 2 to 3 s each on 4 vCPUs (AMD EPYC), summing to 39 s.", "Its runs, timed or not, include those on the perfect crystal, and any on an element, but not those behind its hull of competing phases."]}}